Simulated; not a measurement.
{"formula": "Zr3Ni2PdAl3", "space_group": "P-62m", "property": "electric field gradients and quadrupole couplings", "method": {"name": "r²SCAN", "program": "our DFT code", "known_error": "In our tests on 74 crystals, 83 quadrupole couplings of various elements lay typically 10% from the measured ones, and within 25% four times in five, though small ones can be far off."}, "notes": ["The gradients are for atoms at rest. Vzz is the tensor's principal value of largest size. A coupling is the size of eQVzz/h, for the isotope's tabulated quadrupole moment Q (Stone, IAEA, INDC(NDS)-0833, 2021).", "The gradient at Pd is what is left of large parts that cancel. In our repeats of gradients over 0.3 × 10²¹ V/m² that passed our other checks, our DFT code's and VASP's sizes differed by over a quarter at 3 of 36 sites of Pd and 12 of 55 of Pt.", "The gradient at Ni is less sure than the known error says. In our repeats of gradients over 0.3 × 10²¹ V/m² that passed our other checks, our DFT code's and VASP's sizes differed by over a quarter at 17 of 48 sites of Ni and 12 of 44 of Ir, against 4% of all others."], "caution": "Some of these results are doubtful; see the notes after them.", "values": {"sites": {"Zr": {"Vzz_1e21_V_per_m2": 3.73, "asymmetry": 0.45, "isotope": "91Zr", "quadrupole_coupling_size_MHz": 15.9, "highest_NQR_line_MHz": 4.59}, "Ni": {"Vzz_1e21_V_per_m2": 5.27, "asymmetry": 0.0, "isotope": "61Ni", "quadrupole_coupling_size_MHz": 20.6, "highest_NQR_line_MHz": 10.3}, "Pd": {"Vzz_1e21_V_per_m2": 6.99, "asymmetry": 0.0, "isotope": "105Pd", "quadrupole_coupling_size_MHz": 111, "highest_NQR_line_MHz": 33.4}, "Al": {"Vzz_1e21_V_per_m2": 0.8, "asymmetry": 0.31, "Vzz_axis": "along c", "isotope": "27Al", "quadrupole_coupling_size_MHz": 2.83, "highest_NQR_line_MHz": 0.834}}}, "structure": {"cell": {"a": 6.969, "c": 3.534}, "sites": [["Zr", "3f", 0.4134, 0, 0], ["Ni", "2d", "1/3", "2/3", 0.5], ["Pd", "1a", 0, 0, 0], ["Al", "3g", 0.7393, 0, 0.5]], "relaxed_in": "r²SCAN", "starting_structure": "a calculated one from the Open Quantum Materials Database"}, "ground_state": {"method": "r²SCAN", "program": "our DFT code", "energy_above_hull_meV_per_atom": 15, "magnetic_order": "none"}, "notes_on_the_results": {"notes": ["By Löwdin's projections, Al's p orbital along the axis of Vzz holds 0.82 electrons, and the two across it 0.88 each on average. These counts move charge from anions to cations, so they compare only between sites with like neighbours, and to about 0.03 electron. In our tests an imbalance of under 0.2 electron followed the gradient poorly.", "At Zr, Ni and Pd, a coarser mesh of k-points may change the gradient by up to a quarter, or by 0.04 × 10²¹ V/m² where it is small."]}, "run_times": {"this_property": ["Our DFT code, r²SCAN single point with electric field gradients (9 atoms, 3,312 k-points): 20 s on 16 vCPUs (AMD EPYC).", "Our DFT code, r²SCAN single point with electric field gradients (9 atoms, 1,458 k-points): 35 s on 4 vCPUs (AMD EPYC).", "Our DFT code, r²SCAN single point (9 atoms, 686 k-points): 28 s on 4 vCPUs (AMD EPYC).", "Together these used 9.5 vCPU-minutes."]}}